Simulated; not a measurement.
{"material": "Pmmn Ag₃Sn(001) on P6₃/mmc Zr(10-11)", "family": "joints between two conductors", "design": {"substrate": "Zr", "film": "Ag3Sn", "fit": 1}, "method": "One abrupt interface between two stoichiometric slabs in vacuum, at 0 K, with the film strained to the substrate. Indices are on the axes of each space group's standard setting. Each crystal was relaxed beforehand in r²SCAN+rVV10 in VASP. The learned potential PET-MAD ranked its faces and endings, and with D3 chose the arrangement, and but for magnetic metals and some other magnets set the film's thinning and inner displacements and each slab's far face, which DFT holds as they are. r²SCAN+rVV10 in our DFT code (PAW, 480 eV, dipole correction) relaxed up to 6 Å on each side of the interface, and the same atoms of each slab alone, for up to three pairs of endings. The values are those of the pair with the highest work of separation less the cost of its two cuts, which is the potential's less what the bare slabs gain in DFT.", "check_against_measurements": {"summary": "The works were compared with published values for 30 pairs. The 6 pairs of solid elements, whose values rest on estimated surface energies, were 0.27 J/m² off (root mean square), but the 24 of a metal on a carbide, nitride or boride, mostly measured as liquid drops and then raised by 28% (the median by which the solid metals' calculated surface energies exceed their liquids' measured surface tensions), were 1.3 J/m² too high on average, and their differences hardly beat predicting none (1.15 against 1.26 J/m²). The work functions of 41 faces, nearly all of elements, were 0.31 eV off, and 0.11 eV too low on average. Works between other compounds, and the distance, are unchecked. About a fifth of the library was added after this comparison: most of its magnets, ordered alloys and semimetals, every crystal of over 24 atoms, and those with Pr, Nd or a noble gas.", "properties": {"work of separation": {"bar": "missed, with an error in a change of 1.18 J/m², against a bar of 0.45 and 1.44 for predicting no change", "least_change_taken_as_resolved": "1.45 J/m²"}, "contact potential": {"bar": "missed, with an error in a change of 0.41 eV, against a bar of 0.30 and 0.82 for predicting no change", "least_change_taken_as_resolved": "0.45 eV"}}}, "warnings": ["Nothing tests how far the two crystals would react in time, or whether this interface could be grown. Other faces, endings or oxygen contents can give very different values."], "substrate": {"formula": "Zr", "space_group": "P6_3/mmc", "lattice_lengths_A": [3.236, 3.236, 5.14], "face": "(10-11)", "cells_in_the_ending": 1, "outer_planes_before_relaxing": "Zr, Zr at 0.4 Å, Zr at 2.5 Å, Zr at 2.9 Å", "bare_work_function_eV": 3.85}, "film": {"formula": "Ag3Sn", "space_group": "Pmmn", "lattice_lengths_A": [4.764, 6.022, 5.165], "face": "(001)", "cells_in_the_ending": 1, "outer_planes_before_relaxing": "AgSn, Ag₂ at 0.9 Å, Ag₂ at 2.6 Å", "on_the_relaxed_bare_face": "each element's outermost atom lies at a depth of 0.0 Å for Sn and 0.2 Å for Ag", "note": "The lattice lengths are the unstrained crystal's, and the bare levels the strained film's.", "bare_work_function_eV": 4.41}, "fit": "2 cells of Ag₃Sn(001) on 3 of Zr(10-11), with [1-10] along [1-10-1], in 56.8 Å² and 78 atoms; the film is strained by +1.9% and −2.8% in the plane and +0.8% along its normal", "values": {"work_of_separation_J_per_m2": 2.88, "shortest_distance_across_A": 2.95, "contact_potential_eV": 0.56}, "standard_errors": {}, "definitions": {"work_of_separation_J_per_m2": "The energy to part the interface into two relaxed slabs, with the film still strained.", "shortest_distance_across_A": "The shortest distance between an atom of the substrate and one of the film.", "contact_potential_eV": "The film's work function less the substrate's, on the bare faces that join."}, "search": ["the learned potential PET-MAD, with D3's dispersion, relaxed 32 placings, and has a work of separation of 2.94 J/m² for this one", "Zr ends, before relaxing and in one cell of its face, in Zr, Zr at 0.4 Å, Zr at 2.5 Å, Zr at 2.9 Å", "Ag₃Sn ends, before relaxing and in one cell of its face, in AgSn, Ag₂ at 0.9 Å, Ag₂ at 2.6 Å"], "other_endings": [], "bonding": "shortest distance across 2.95 Å (Ag–Zr, the film's atom first); contacts within 1.17 times their covalent radii and 0.7 Å of both atoms' shortest: Ag–Zr 28.1 per nm² at 2.95–3.64 Å, Sn–Zr 14.1 per nm² at 2.96–3.47 Å", "structure": {"cell_A": [[-4.854, -5.855, 0.0], [4.854, -5.855, 0.0], [0.0, 0.0, 40.32]], "symbols": "Zr Zr Zr Zr Zr Zr Zr Zr Zr Zr Zr Zr Zr Zr Zr Zr Zr Zr Zr Zr Zr Zr Zr Zr Zr Zr Zr Zr Zr Zr Sn Ag Ag Ag Ag Ag Ag Sn Sn Ag Ag Ag Ag Ag Ag Sn Sn Ag Ag Ag Ag Ag Ag Sn Sn Ag Ag Ag Ag Ag Ag Sn Sn Ag Ag Ag Ag Ag Ag Sn Sn Ag Ag Ag Ag Ag Ag Sn", "substrate_atoms": 30, "positions_from_the_learned_potential_A": [[-1.62, -4.57, 7.15], [3.23, -7.2, 7.54], [0.01, -3.33, 9.42], [-0.0, -0.17, 9.91], [-1.62, -2.0, 11.94], [-0.0, -4.71, 12.35], [0.06, -0.62, 14.4], [-1.68, -3.36, 14.87], [0.02, -5.21, 16.76], [0.08, -2.08, 17.05], [1.61, -4.57, 7.15], [-3.25, -7.2, 7.54], [-1.61, -9.19, 9.42], [-1.62, -6.02, 9.91], [1.62, -2.0, 11.94], [3.24, -4.71, 12.35], [-1.68, -6.47, 14.41], [1.62, -3.42, 14.68], [3.21, -5.21, 16.76], [-1.71, -7.93, 17.06], [-0.01, -10.43, 7.15], [-0.01, -7.2, 7.54], [1.63, -9.19, 9.42], [1.62, -6.02, 9.91], [0.0, -7.86, 11.94], [-3.24, -4.71, 12.35], [1.62, -6.57, 14.43], [0.05, -9.21, 14.88], [-3.23, -5.2, 17.2], [1.62, -7.86, 17.41], [1.61, -3.59, 33.17], [1.61, -6.52, 32.96], [-0.81, -5.03, 32.28], [-0.81, -8.0, 32.28], [1.61, -5.03, 30.53], [1.61, -8.0, 30.53], [-0.82, -3.59, 29.72], [-0.82, -6.51, 29.63], [1.61, -3.59, 27.95], [1.61, -6.52, 27.9], [-0.82, -5.05, 27.04], [-0.82, -7.99, 27.04], [1.61, -5.06, 25.35], [1.61, -7.97, 25.36], [-0.82, -3.59, 24.49], [-0.82, -6.52, 24.45], [1.62, -3.6, 22.57], [1.61, -6.48, 22.75], [-0.76, -5.05, 21.84], [-0.88, -7.99, 21.82], [1.62, -4.68, 19.31], [1.62, -8.03, 20.39], [-1.09, -3.64, 19.21], [-0.65, -6.49, 19.39], [1.61, -9.44, 33.17], [-3.24, -6.52, 32.96], [4.04, -5.03, 32.28], [-0.81, -2.15, 32.28], [-3.25, -5.03, 30.53], [1.61, -2.15, 30.53], [-0.82, -9.44, 29.72], [4.04, -6.51, 29.63], [1.61, -9.44, 27.95], [-3.24, -6.52, 27.9], [4.04, -5.05, 27.04], [-0.82, -2.13, 27.04], [-3.25, -5.06, 25.35], [1.61, -2.12, 25.36], [-0.82, -9.44, 24.49], [4.04, -6.52, 24.45], [1.61, -9.46, 22.82], [-3.24, -6.57, 22.74], [3.99, -5.05, 21.84], [-0.75, -2.13, 21.82], [-3.24, -5.05, 20.32], [-3.24, -7.8, 19.82], [-0.51, -9.49, 19.19], [3.89, -6.48, 19.39]], "relaxed_positions_A": [[-1.62, -4.57, 7.15], [3.23, -7.2, 7.54], [0.01, -3.33, 9.42], [-0.0, -0.17, 9.91], [-1.62, -2.0, 11.94], [0.0, -4.71, 12.35], [0.06, -0.61, 14.37], [-1.66, -3.36, 14.88], [0.03, -5.2, 16.74], [0.11, -2.06, 17.01], [1.61, -4.57, 7.15], [-3.25, -7.2, 7.54], [-1.61, -9.19, 9.42], [-1.62, -6.02, 9.91], [1.62, -2.0, 11.94], [3.24, -4.71, 12.35], [-1.68, -6.46, 14.37], [1.62, -3.42, 14.67], [3.2, -5.21, 16.74], [-1.73, -7.92, 17.01], [-0.01, -10.43, 7.15], [-0.01, -7.2, 7.54], [1.63, -9.19, 9.42], [1.62, -6.02, 9.91], [0.0, -7.86, 11.94], [-3.24, -4.71, 12.35], [1.62, -6.59, 14.44], [0.04, -9.21, 14.88], [-3.24, -5.22, 17.35], [1.62, -7.88, 17.45], [1.62, -3.61, 33.23], [1.62, -6.54, 33.02], [-0.81, -5.05, 32.34], [-0.81, -8.02, 32.34], [1.61, -5.05, 30.6], [1.62, -8.02, 30.6], [-0.81, -3.61, 29.78], [-0.81, -6.54, 29.7], [1.62, -3.61, 28.01], [1.61, -6.54, 27.96], [-0.81, -5.07, 27.1], [-0.81, -8.01, 27.1], [1.61, -5.08, 25.42], [1.62, -8.0, 25.42], [-0.81, -3.61, 24.56], [-0.81, -6.54, 24.51], [1.62, -3.6, 22.63], [1.62, -6.5, 22.82], [-0.75, -5.06, 21.88], [-0.89, -7.98, 21.83], [1.62, -4.74, 19.3], [1.62, -7.97, 20.4], [-1.06, -3.6, 19.24], [-0.71, -6.46, 19.38], [1.62, -9.46, 33.23], [-3.24, -6.54, 33.02], [4.05, -5.05, 32.34], [-0.81, -2.17, 32.34], [-3.24, -5.05, 30.6], [1.62, -2.17, 30.6], [-0.81, -9.47, 29.78], [4.04, -6.54, 29.7], [1.62, -9.47, 28.01], [-3.24, -6.54, 27.96], [4.04, -5.07, 27.1], [-0.81, -2.15, 27.1], [-3.24, -5.08, 25.42], [1.62, -2.14, 25.42], [-0.81, -9.47, 24.56], [4.04, -6.54, 24.51], [1.62, -9.45, 22.84], [-3.24, -6.55, 22.78], [3.98, -5.06, 21.88], [-0.73, -2.13, 21.83], [-3.24, -5.03, 20.35], [-3.24, -7.84, 19.79], [-0.56, -9.45, 19.24], [3.94, -6.46, 19.38]], "largest_force_eV_per_A": 0.037}, "run_times": ["structure search with the learned potential PET-MAD and D3 (78 atoms): 148 s on 16 vCPUs (AMD EPYC).", "r²SCAN+rVV10 relaxation of a slab in our DFT code, 3 runs (30 to 78 atoms): 41 to 119 s each on 16 vCPUs (AMD EPYC, Intel Xeon).", "r²SCAN+rVV10 single point of a slab in our DFT code, 3 runs (30 to 78 atoms): 30 to 177 s each on 16 vCPUs (AMD EPYC)."]}